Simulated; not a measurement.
{"formula": "ZrTi4Ga2", "space_group": "Cmmm", "property": "electric field gradients and quadrupole couplings", "method": {"name": "r²SCAN", "program": "dft", "known_error": "In our tests on 74 crystals, none a known magnet or with a U, 83 quadrupole couplings lay typically 10% from the measured ones, but small ones can be far off, and in four salts with nearly degenerate d orbitals Fe's Mössbauer splittings were mostly 1.6 to 3 times too large."}, "notes": ["The gradients are for atoms at rest. Vzz is the tensor's principal value of largest size. A coupling is the size of eQVzz/h, for the isotope's tabulated quadrupole moment Q (Stone, IAEA, INDC(NDS)-0833, 2021). A site's number counts its element's sites in the structure's order.", "The gradients are those of the magnetic state, whose order, uneven filling of the orbitals or slight distortion can give a site a gradient or an asymmetry that the structure's symmetry forbids. Where it makes a site's atoms differ, the largest is given. An NQR line leaves out the hyperfine field of that order, which would split it."], "caution": "Some of these results are doubtful; see the notes after them.", "structure": {"cell": {"a": 4.089, "b": 16.806, "c": 3.607}, "sites": [["Zr", "2a", 0, 0, 0], ["Ti", "4i", 0, 0.3114, 0], ["Ti", "4j", 0, 0.1766, 0.5], ["Ga", "4j", 0, 0.4292, 0.5]], "relaxed_in": "r²SCAN", "starting_structure": "a calculated one from the Alexandria database"}, "values": {"sites": {"Zr": {"Vzz_1e21_V_per_m2": -2.97, "asymmetry": 0.68, "isotope": "91Zr", "quadrupole_coupling_size_MHz": 12.6, "highest_NQR_line_MHz": 3.53}, "Ti1": {"Vzz_1e21_V_per_m2": 3.39, "asymmetry": 0.62, "isotope": "49Ti", "quadrupole_coupling_size_MHz": 20.2, "highest_NQR_line_MHz": 4.16}, "Ti2": {"Vzz_1e21_V_per_m2": -2.12, "asymmetry": 0.13, "isotope": "49Ti", "quadrupole_coupling_size_MHz": 12.6, "highest_NQR_line_MHz": 2.7}, "Ga": {"Vzz_1e21_V_per_m2": 4.68, "asymmetry": 0.61, "Vzz_axis": "along c", "isotope": "69Ga", "quadrupole_coupling_size_MHz": 19.4, "highest_NQR_line_MHz": 10.3}}}, "ground_state": {"method": "r²SCAN", "program": "dft", "energy_above_hull_meV_per_atom": 84, "magnetic_order": "antiferromagnetic"}, "notes_on_the_results": {"notes": ["By Löwdin's projections, Ga's p orbital along the axis of Vzz holds 0.85 electrons, and the two across it 0.93 each on average. These counts move charge from anions to cations, so they compare only between sites with like neighbours, and to about 0.03 electron. In our tests an imbalance of under 0.2 electron followed the gradient poorly.", "At Zr, Ti1 and Ti2, a coarser mesh of k-points may change the gradient by up to a quarter, or by 0.04 × 10²¹ V/m² where it is small.", "The remaining notes are on the crystal's structure and ground state.", "Only some starts reach its moments, and DFT often gives such a metal moments that the real one lacks, so this one's may not be real."]}, "run_times": {"this_property": ["r²SCAN single point with electric field gradients, 2 runs (14 atoms, spin-polarised): 73 s (336 k-points) and 2.5 min (756 k-points) on 16 vCPUs (Intel Xeon).", "r²SCAN single point (14 atoms, 400 k-points, spin-polarised): 2.6 min on 16 vCPUs (Intel Xeon).", "Together these used 1.7 vCPU-hours."]}}